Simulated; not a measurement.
{"formula": "ScZr3Co2", "space_group": "Pmc2_1", "property": "plasma frequency and Fermi velocity", "method": {"name": "r²SCAN", "program": "The DFT code and BoltzTraP2 26.3.1", "known_error": "In our tests on 28 metals, its plasma frequencies missed the measured ones by 13% in the median and were mostly too high, most of all in the magnets Fe and FeSn, at 1.7 and 2.6 times the measured."}, "notes": ["BoltzTraP2 interpolated the bands from 248 irreducible k-points. The sums over the Fermi surface are at 300 K, without spin–orbit coupling. The plasma frequency is Drude's, unscreened. All electrons are taken to have one mean free path λ, which isn't calculated. Correlations that make electrons heavier are left out.", "These are the figures of the magnetic order that is given, and can change much with that order.", "The remaining notes are on the crystal's structure and ground state.", "r²SCAN puts the magnetic metals Cr, Fe and Co too low in energy beside many of their compounds, so one that has been made can seem unstable, most of all where that element is among its competing phases.", "r²SCAN can give a metal moments that are too large, or that the real one lacks, and can choose the wrong order."], "values": {"plasma_frequency_eV": 1.92, "rms_fermi_velocity_1e5_m_per_s": 1.71, "resistivity_times_mean_free_path_1e-16_ohm_m2": 25.2, "lowest_plasma_frequency_eV": 1.54, "highest_plasma_frequency_eV": 2.49, "resistivity_times_mean_free_path_along_best_axis_1e-16_ohm_m2": 16.1, "resistivity_times_mean_free_path_along_worst_axis_1e-16_ohm_m2": 36.9}, "structure": {"cell": {"a": 3.243, "b": 8.767, "c": 8.045}, "sites": [["Sc", "2a", 0, 0.075, 0], ["Zr", "2a", 0, 0.2811, 0.3509], ["Zr", "2b", 0.5, 0.2061, 0.6677], ["Zr", "2b", 0.5, 0.4427, 0.0217], ["Co", "2a", 0, 0.4275, 0.748], ["Co", "2b", 0.5, 0.065, 0.2754]], "relaxed_in": "r²SCAN", "starting_structure": "a calculated one from the Alexandria database"}, "ground_state": {"method": "r²SCAN", "program": "dft", "energy_above_hull_meV_per_atom": 106, "magnetic_order": "antiferromagnetic"}, "notes_on_the_results": {"notes": ["The plasma frequency is 2.49 eV along a, 1.59 along c and 1.54 along b, with a root mean square of 1.92. On their own k-mesh, these sums have 0.92 states per eV and atom at the Fermi level.", "The resistivity times λ is 16.1 × 10⁻¹⁶ Ω m² along a, 33.5 along c and 36.9 along b, with a harmonic mean of 25.2."]}, "run_times": {"this_property": ["r²SCAN single point with band energies, 3 runs (12 atoms, 384 k-points, spin-polarised): from 70 s (bands at 104 k-points) to 2.2 min (bands at 320 k-points) on 16 vCPUs (AMD EPYC), summing to 4.8 min.", "BoltzTraP2, band interpolation and Boltzmann transport, 2 runs (12 atoms, 18 bands): 3 s (104 irreducible k-points) and 4 s (248 irreducible k-points) on 4 vCPUs (AMD EPYC).", "Together these used 77 vCPU-minutes."]}}